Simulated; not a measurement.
{"formula": "RbNaGa2Cl8", "space_group": "R-3", "property": "relaxed structure and formation energy", "method": {"name": "r²SCAN+rVV10", "program": "dft"}, "notes": ["A learned potential took the relaxation's first steps, and DFT finished it. No distortion of lower symmetry was looked for, except any that an order of spins or orbitals brings, so the crystal may be unstable against one.", "The hull is built from a list of measured and predicted phases of these elements, in the same method. Most of those were relaxed by a learned potential and then loosely by DFT, which in a few left the potential's cell as it was.", "A label such as Cl1 counts that element's sites, in the structure's order.", "The formation energy is relative to bcc Rb, bcc Na, α-Ga and Cl₂ molecules.", "Our list of phases has no other structure of this formula, so none was compared.", "The gap of a halide in r²SCAN+rVV10 is typically 25 to 35% too narrow, by our tests."], "structure": {"cell": {"a": 6.38, "c": 27.126}, "sites": [["Rb", "3a", 0, 0, 0], ["Na", "3b", 0, 0, 0.5], ["Ga", "6c", 0, 0, 0.2516], ["Cl", "6c", 0, 0, 0.332], ["Cl", "18f", -0.0037, 0.3538, 0.44]], "relaxed_in": "r²SCAN+rVV10", "before_relaxation": {"source": "a calculated one from the Alexandria database", "space_group": "R-3", "cell": {"a": 6.606, "c": 28.79}, "sites": [["Rb", "3a", 0, 0, 0], ["Na", "3b", 0, 0, 0.5], ["Ga", "6c", 0, 0, 0.2498], ["Cl", "6c", 0, 0, 0.3265], ["Cl", "18f", 0.0069, 0.3577, 0.4401]]}}, "values": {"formation_energy_eV_per_atom": -1.754, "energy_above_hull_meV_per_atom": 0, "cohesive_energy_eV_per_atom": 3.3, "band_gap_eV": 5.2, "gap_is_direct": true, "least_direct_gap_eV": 5.2, "density_g_per_cm3": 2.77, "volume_Å3_per_atom": 26.56, "magnetic_order": "none", "dimensions_of_bonding": 3, "is_polar": false, "nearest_neighbours_Å": {"Ga–Cl": 2.18, "Na–Cl": 2.79, "Rb–Cl": 3.54}, "neighbours": {"Rb": "12 Cl (6 at 3.54 and 6 at 3.68 Å) [RbCl₁₂ cuboctahedron]", "Na": "6 Cl at 2.79 Å [NaCl₆ octahedron]", "Ga": "4 Cl at 2.18 Å [GaCl₄ tetrahedron]", "Cl1": "1 Ga at 2.18 Å and 3 Rb at 3.68 Å", "Cl2": "1 Ga at 2.18 Å, 1 Na at 2.79 Å and 1 Rb at 3.54 Å"}, "lowest_mixture_of_other_formulas": [{"formula": "NaGaCl4", "space_group": "P2_12_12_1", "share_of_atoms": 0.5, "formation_energy_eV_per_atom": -1.69, "structure_is_from": "the Materials Project"}, {"formula": "RbGaCl4", "space_group": "Pnma", "share_of_atoms": 0.5, "formation_energy_eV_per_atom": -1.806, "structure_is_from": "the Materials Project"}], "energy_above_that_mixture_meV_per_atom": -7}, "notes_on_the_results": {"notes": ["Through its 6 Cl, Na shares corners with 6 Ga. Through its 4 Cl, Ga shares corners with 3 Na. That count leaves out Rb.", "No moments survive from a start with parallel spins.", "The band gap is direct, at Γ."], "on_the_method": {"known_error": "On compounds with a large volume per atom in our tests, it missed measured formation enthalpies by 0.06 eV per atom and volumes by 1.7% on average. Its competing phases and elements may have used any of our builds. Put on one zero, their energies agreed within 0.13 meV per atom in nine of ten, but about one magnetic run in fifty ended in another state."}}, "run_times": {"relaxation_and_ground_state": ["The learned potential PET-MAD, first guess at the structure, which DFT may not use (12 atoms): 11 s on 4 vCPUs (Intel Xeon).", "r²SCAN+rVV10 single point (12 atoms, 32 k-points, spin-polarised): 13 s on 4 vCPUs (AMD EPYC).", "r²SCAN+rVV10 single point (12 atoms, 196 k-points): 8 s on 16 vCPUs (AMD EPYC).", "r²SCAN+rVV10 relaxation (12 atoms, 32 k-points, 6 steps): 9 s on 16 vCPUs (AMD EPYC).", "r²SCAN+rVV10 single point with band energies (12 atoms, 32 k-points, bands at 50 k-points): 7 s on 16 vCPUs (AMD EPYC).", "r²SCAN+rVV10 single point with band energies (12 atoms, 32 k-points, bands at 18 k-points): 9 s on 4 vCPUs (Intel Xeon).", "Together these used 8.6 vCPU-minutes."]}}